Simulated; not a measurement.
{"formula": "GdEr4Al15", "space_group": "R-3m", "property": "Mössbauer parameters", "of": {"nucleus": "155Gd"}, "method": {"name": "r²SCAN", "program": "our DFT code", "known_error": "In our tests its isomer shifts missed 17 measured ones by 0.02 mm/s on average, of a range of 0.7."}, "notes": ["The parameters are for atoms at rest. Velocities are for the γ ray of 86.5 keV. The coupling is eQVzz, for the ground level's tabulated quadrupole moment Q of +1270 mb (Stone, IAEA, INDC(NDS)-0833, 2021).", "Spin–orbit coupling is left out, which can move the gradients at and beside Gd. In our tests it moved some heavy elements' by next to nothing, and Bi's in Bi₂Se₃ by over half.", "The gradients are those of the magnetic state, whose order, uneven filling of the orbitals or slight distortion can give a site a gradient or an asymmetry that the structure's symmetry forbids.", "The remaining notes are on the crystal's structure and ground state.", "Er is calculated as trivalent, with its 4f electrons held in the core, so their moment and levels are left out. Its PAW file is pslibrary's, regenerated with an added f projector that was set by agreement with VASP.", "r²SCAN can choose the wrong magnetic order in a metal."], "caution": "The crystal's structure or ground state is in some doubt; see the notes after the results.", "values": {"sites": {"Gd": {"isomer_shift_mm_per_s": 0.47, "quadrupole_coupling_mm_per_s": 3.38, "Vzz_1e21_V_per_m2": 7.69, "asymmetry": 0.01, "Vzz_axis": "along c"}}}, "structure": {"cell": {"a": 6.054, "c": 35.626}, "sites": [["Gd", "3a", 0, 0, 0], ["Er", "6c", 0, 0, 0.1311], ["Er", "6c", 0, 0, 0.4001], ["Al", "9e", 0.5, 0, 0], ["Al", "18h", 0.1492, 0.8508, 0.7332], ["Al", "18h", 0.1639, 0.8361, 0.1998]], "relaxed_in": "r²SCAN", "starting_structure": "a calculated one from the Materials Project"}, "ground_state": {"method": "r²SCAN", "program": "our DFT code", "energy_above_hull_meV_per_atom": 2, "magnetic_order_without_the_4f_moments_of_Er": "antiferromagnetic"}, "notes_on_the_results": {"notes": ["No hyperfine field is given, since in our tests at Eu and Gd its contact part was 3 to 8 times the whole measured field.", "The isomer shift is against a source in SmPd₃, from the density at the nucleus by a straight line that is fitted to the measured shifts of 17 sites. Thirteen of those sites are in closely related silicides, and none is in an oxide. In our tests on three metals, Vzz was 0.4 to 1.6 times the measured one. Any hyperfine field from the 4f moments of Er is left out.", "The remaining notes are on the crystal's structure and ground state.", "A non-collinear magnetic order, of which none was calculated, is likely to be lower."]}, "run_times": {"this_property": ["Our DFT code, r²SCAN single point with electric field gradients, 2 runs (40 atoms, spin-polarised): 64 s (72 k-points) and 2.4 min (140 k-points) on 16 vCPUs (AMD EPYC)."]}}